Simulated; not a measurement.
{"formula": "KMo3O6(PO4)2", "space_group": "P2_1/m", "property": "orbital make-up of the electronic states", "method": {"name": "r²SCAN+U (U = 2.7 eV on Mo), with Löwdin's projections of the states", "program": "our DFT code", "known_error": "In our tests on eleven compounds of Cr to Ni, VASP's U, which acts on other orbitals than our DFT code's, gave the d states 1 to 9 points more of the valence edge, in one made the lowest empty state another band's, and moved the d states' centre up by up to 0.4 eV and the anion's p down by up to 0.6 in the five where those were compared, while another choice of orbitals often changes a share by 10 to 60% of itself."}, "notes": ["Our DFT code projects the states on free atoms' orbitals, made orthogonal by Löwdin's method, and our own script averages over energy, so counts and shares are approximate.", "A shell's centre is the mean energy of the middle 80% of its filled states, over all its element's atoms, and its marks are the means around their 10% and 90% points. Its count includes its share of the bonds, so a formally empty shell has one too.", "What a shell has below the lowest energy that is counted, as in the 2s bands of N, O and F, is left out, so its count can be short.", "Energies are from the valence-band top, and states are counted down to −12 eV, or −17 for K 3p. A shell may have gaps between its marks, so its centre is a mean and needn't be a level. Weight in a distant band can pull a mark far out, and the centre too.", "The U lowers the filled states of the shell that it acts on and raises the empty ones, so these figures depend on its size.", "The shares of the highest filled and the lowest empty state are means over any states that are degenerate with them. Those within 0.3 eV can differ, since a flatter band nearby can outweigh that state.", "The rest of the states lies in shells that aren't named, such as most elements' outer s, or in no orbital, as between the atoms. Most metals' empty p shells aren't projected on, so their neighbours' counts and shares take in part of that weight.", "The remaining notes are on the crystal's structure and ground state.", "The gap in r²SCAN+U may be too narrow, but a U on Mo or W can also open a gap in a crystal that is really a metal.", "r²SCAN+U can choose the wrong magnetic order, or give one to a crystal that really has none.", "A U can give moments to a compound with one d electron that really has none, as it does the metal SrVO₃, and VO₂, whose ions really pair."], "caution": "The crystal's structure or ground state is in some doubt; see the notes after the results.", "values": {"filled_shells": {"K 3p": {"electrons_per_atom": 6.0, "centre_eV": -11.48, "lower_mark_eV": -11.5, "upper_mark_eV": -11.5}, "Mo 4d": {"electrons_per_atom": 3.4, "centre_eV": -4.85, "lower_mark_eV": -7.3, "upper_mark_eV": -2.4}, "P 3p": {"electrons_per_atom": 1.0, "centre_eV": -6.31, "lower_mark_eV": -7.7, "upper_mark_eV": -3.3}, "O 2p": {"electrons_per_atom": 4.8, "centre_eV": -3.66, "lower_mark_eV": -7.1, "upper_mark_eV": -1.6}}, "shares_within_0.3_eV_of_the_valence_band_top_percent": {"Mo 4d": 52, "O 2p": 44, "P 3p": 1, "the rest": 3}, "shares_within_0.3_eV_of_the_conduction_band_bottom_percent": {"Mo 4d": 64, "O 2p": 30, "P 3p": 1, "the rest": 5}, "shares_of_the_highest_filled_state_percent": {"Mo 4d": 49, "O 2p": 47, "P 3p": 1, "the rest": 3}, "shares_of_the_lowest_empty_state_percent": {"Mo 4d": 59, "O 2p": 34, "P 3p": 1, "the rest": 6}, "other_spins_edge_below_the_valence_band_top_eV": 1.14, "other_spins_edge_above_the_conduction_band_bottom_eV": 0.08, "top_and_bottom_have_opposite_spins": false}, "structure": {"cell": {"a": 8.719, "b": 6.411, "c": 10.644, "beta": 111.52}, "sites": [["K", "2e", 0.0133, 0.25, 0.2485], ["Mo", "2e", 0.3405, 0.25, 0.8781], ["Mo", "2e", 0.7339, 0.25, 0.5084], ["Mo", "2e", 0.747, 0.25, 0.83], ["P", "2e", 0.3538, 0.25, 0.5634], ["P", "2e", 0.3887, 0.25, 0.1992], ["O", "2e", 0.2902, 0.25, 0.6796], ["O", "2e", 0.4517, 0.25, 0.0821], ["O", "2e", 0.5356, 0.25, 0.3323], ["O", "2e", 0.5419, 0.25, 0.6154], ["O", "2e", 0.5675, 0.25, 0.8853], ["O", "2e", 0.8494, 0.25, 0.7047], ["O", "2e", 0.888, 0.25, 0.4508], ["O", "2e", 0.9131, 0.25, 0.9733], ["O", "4f", 0.2255, 0.0344, 0.872], ["O", "4f", 0.2769, 0.0601, 0.1895], ["O", "4f", 0.2832, 0.0605, 0.4724]], "relaxed_in": "r²SCAN+U (U = 2.7 eV on Mo)", "starting_structure": "a measured one from the Crystallography Open Database"}, "ground_state": {"method": "r²SCAN+U", "program": "our DFT code", "energy_above_hull_meV_per_atom": 0, "magnetic_order": "ferromagnetic", "kind_of_order_is_decided_in_this_method": false}, "notes_on_the_results": {"notes": ["The highest energy at which K 3p holds most of the states is −11.41 eV, and the next band begins 1.40 eV above that.", "The remaining notes are on the crystal's structure and ground state.", "The magnetic order is undecided, since the lowest states are too close to rank with confidence.", "The gap depends on the order: in r²SCAN+U and on the same k-points, another state, with opposed spins and no net moment, has a gap that is 0.14 eV wider.", "The electrons with a U may settle in several states, and this is the lowest that a search found in this cell."]}, "run_times": {"this_property": ["Our DFT code, r²SCAN+U single point with density of states (40 atoms, 36 k-points, 378-point k-mesh for the density of states, spin-polarised): 6.0 min on 16 vCPUs (AMD EPYC)."]}}